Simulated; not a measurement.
{"material": "amorphous Sb₂₅Ge₁₅Te₃₁Se₂₉", "family": "selector and phase-change alloys", "design": {"base": "Sb", "second": "Te", "second_percent": 31, "third": "Se", "third_percent": 29, "fourth": "Ge", "fourth_percent": 15}, "nominal_atomic_percent": {"Ge": 15.0, "Sb": 25.0, "Se": 29.0, "Te": 31.0}, "method": "One cell of this glass, which learned potentials quenched from the melt and DFT then relaxed. One cell's values scatter about the glass's. The melts were cooled under a load, which was chosen to bring six trial glasses near their measured densities. So fast a quench leaves more disorder than a real glass has, and the composition may really crystallise or unmix. The cells were relaxed in r²SCAN+rVV10 at one k-point, without spin, first by VASP and then more tightly by our DFT code, which moved this cell's atoms by up to 0.26 Å. The density, the neighbours, the spectrum and HSE06's levels are our DFT code's, of the cells as it left them. The moduli, the formation energy and any dielectric constant are VASP's, of the cells as VASP had left them. A cell counts as relaxed if no force is over 0.15 eV/Å. A learned potential proposes how the ions follow a strain or a field, and directions in which it slides are pinned. That can leave one cell's modulus a fifth too high. The moduli are Voigt's averages, an upper bound. Neighbours are counted within 0.4 Å of the sum of their covalent radii but not across four-membered rings, and their means are over the atoms. The mean bond length averages each kind of bond's median. The formation energy is from the elements' crystals and molecules, whose runs had their own cutoff and k-meshes, with no correction. The electrons' responses are plain r²SCAN's. The spectrum is our DFT code's, of independent electrons on a 2×2×2 mesh, with the empty bands raised by HSE06's shift. Tauc's line is fitted where α is 100,000 to 400,000 per cm. The index is at 1550 nm, from that spectrum alone. The index leaves out the defects' absorption, below the Tauc gap or under 0.25 eV in r²SCAN. From that cut up to the foot of the range of Tauc's fit, or to 0.2 eV above the cut if that is higher, ε₂ is capped by a curve of Tauc's form, (1 − cut/E)², which is scaled to meet the spectrum there, so that ε₂ falls to zero with no step. That shape is a choice. The cut, and the share of ε₂ that the cap keeps, are the whole glass's. A nearly gapless cell's index can be a fifth from the others'. In plain r²SCAN this cell's gap is 0.51 eV at Γ, but 0.40 eV on the spectrum's mesh, so a gap at Γ overstates its band gap.", "check_against_measurements": {"summary": "Against measurements on chalcogenide films and glasses, this method's mean error, and its root-mean-square error in a change, were: density 3% low and 4% (32 cases, and 1 with no value); Young's modulus 14% low and 20% (32 cases); index 7% high and 11% (18 cases); dielectric constant κ 4% high and 24% (8 cases, and 2 with no value); Tauc gap 22% low and 29% (27 cases). Over amorphous materials of all sorts, they were 1% high and 2% for 50 bond lengths, and 1% high and 13% for 53 coordination numbers. Between like materials the Tauc gap did no better than predicting no change. There were too few cases to judge dielectric constant κ. No formation energy or thermal conductivity was compared. The check didn't have the cap on the spectrum, or our DFT code's relaxation, spectra and levels, so the errors with those are untested.", "properties": {"density": {"bar": "met", "least_change_taken_as_resolved": "10%"}, "Young's modulus": {"bar": "missed, with an error in a change of 20%, against a bar of 13% and 44% for predicting no change", "least_change_taken_as_resolved": "22%"}, "refractive index": {"bar": "missed, with an error in a change of 11%, against a bar of 3.5% and 22% for predicting no change", "least_change_taken_as_resolved": "13%"}, "mean bond length": {"bar": "missed, with an error in a change of 2.7% among films, against a bar of 2% and 22% for predicting no change", "least_change_taken_as_resolved": "4%"}, "mean coordination number": {"bar": "missed, with an error in a change of 13% (15% among films), against a bar of 10% and 69% for predicting no change", "least_change_taken_as_resolved": "17%"}}, "failed": {"Tauc gap, between like materials": "an error in a change of 29%, against a bar of 9% and 24% for predicting no change"}}, "atoms_in_the_cell": {"Ge": 15, "Sb": 26, "Se": 30, "Te": 32}, "density_g_per_cm3": 5.272, "youngs_modulus_gpa": null, "mean_coordination": 2.602, "mean_bond_length_angstrom": 2.667, "formation_energy_ev_per_atom": -0.082, "refractive_index": 3.776, "tauc_gap_ev": 0.789, "bulk_modulus_gpa": null, "shear_modulus_gpa": null, "electronic_dielectric_constant": null, "hse06_gap_between_levels_at_gamma_ev": 0.74, "failures": [], "structure_from_the_learned_potential": {"cubic_cell_side_angstrom": 14.879, "positions_angstrom": {"Ge": [[9.511, 10.769, 2.279], [1.445, 5.541, 8.212], [11.21, 8.071, 3.643], [1.139, 2.115, 6.587], [0.409, 12.875, 11.903], [11.21, 12.132, 4.489], [13.604, 13.558, 13.682], [9.783, 14.273, 13.948], [5.735, 10.588, 5.474], [8.002, 12.92, 6.951], [10.8, 4.441, 8.185], [9.63, 13.137, 1.347], [3.047, 11.825, 3.857], [14.805, 14.358, 8.842], [14.249, 2.359, 14.666]], "Sb": [[13.038, 14.795, 2.38], [0.947, 9.008, 0.442], [2.5, 2.884, 11.802], [3.306, 8.087, 6.442], [7.88, 2.248, 7.92], [6.373, 0.927, 0.714], [9.329, 5.069, 5.026], [14.712, 10.608, 3.745], [9.168, 6.228, 0.707], [6.349, 4.518, 11.77], [6.917, 0.237, 11.349], [2.961, 7.936, 10.469], [14.847, 5.237, 4.21], [2.809, 11.752, 12.553], [5.127, 10.864, 9.035], [3.009, 6.142, 1.754], [3.078, 1.976, 14.53], [11.618, 11.438, 10.62], [6.365, 11.691, 14.258], [5.89, 3.769, 3.329], [10.477, 2.224, 11.201], [13.22, 2.34, 10.12], [13.294, 8.204, 12.19], [1.291, 1.354, 3.2], [7.841, 8.106, 12.214], [9.949, 9.766, 7.091]], "Se": [[11.73, 14.393, 12.43], [1.064, 7.949, 2.861], [1.591, 14.701, 7.142], [7.211, 13.444, 1.602], [9.227, 0.339, 9.825], [6.999, 6.416, 14.05], [4.84, 0.135, 13.594], [12.048, 9.403, 5.496], [4.746, 10.234, 3.352], [0.646, 0.231, 11.02], [10.178, 6.439, 7.133], [12.201, 10.497, 12.961], [12.811, 0.544, 8.177], [12.792, 12.636, 0.861], [0.417, 0.206, 14.553], [7.9, 11.436, 5.053], [3.765, 5.951, 7.929], [5.925, 8.603, 6.743], [9.252, 4.18, 9.984], [3.996, 13.947, 4.398], [7.599, 11.97, 9.081], [1.678, 10.916, 5.574], [12.983, 4.623, 8.962], [6.806, 6.653, 10.285], [0.746, 6.509, 10.267], [1.416, 3.19, 8.684], [2.36, 9.514, 8.439], [4.589, 12.183, 6.787], [1.454, 9.575, 11.967], [0.828, 3.315, 1.498]], "Te": [[1.413, 12.103, 1.902], [11.616, 8.962, 9.263], [3.595, 8.186, 14.841], [5.147, 6.471, 3.542], [14.006, 6.98, 14.595], [14.767, 3.93, 12.659], [11.628, 9.345, 1.445], [8.478, 12.462, 12.531], [8.652, 7.738, 3.961], [4.932, 3.965, 0.425], [5.53, 9.825, 12.088], [3.573, 0.012, 1.999], [3.698, 5.357, 12.304], [10.348, 14.704, 3.366], [6.762, 4.463, 6.197], [2.929, 2.983, 4.89], [12.165, 5.629, 3.329], [3.69, 13.031, 10.2], [8.294, 1.688, 13.516], [10.665, 12.623, 7.153], [10.927, 4.798, 13.787], [13.68, 13.069, 4.9], [8.523, 3.79, 2.054], [5.389, 2.377, 9.982], [10.909, 6.701, 11.773], [11.867, 2.038, 0.679], [7.663, 9.62, 0.69], [14.801, 6.831, 6.542], [14.38, 11.781, 9.614], [13.809, 2.722, 5.3], [7.08, 0.263, 6.031], [10.418, 2.442, 6.556]]}}, "structure_relaxed_by_dft": {"cubic_cell_side_angstrom": 14.996, "positions_angstrom": {"Ge": [[9.457, 10.752, 2.359], [1.423, 5.571, 8.289], [11.343, 8.096, 3.765], [1.102, 2.113, 6.776], [0.51, 12.89, 12.099], [11.176, 12.258, 4.508], [13.767, 13.613, 13.809], [9.984, 14.766, 14.257], [5.755, 10.643, 5.497], [7.997, 12.991, 7.044], [10.896, 4.442, 8.261], [9.862, 13.032, 1.168], [3.053, 11.873, 3.864], [14.901, 14.528, 9.104], [14.514, 2.334, 14.906]], "Sb": [[13.187, 14.861, 2.424], [1.079, 9.115, 0.3], [2.612, 2.834, 11.927], [3.308, 8.119, 6.479], [7.913, 2.303, 7.957], [6.478, 0.951, 0.608], [9.372, 5.078, 5.082], [14.786, 10.702, 3.736], [9.192, 6.251, 0.557], [6.365, 4.546, 11.437], [6.938, 0.278, 11.44], [2.947, 7.966, 10.476], [14.984, 5.181, 4.303], [2.987, 11.643, 12.613], [5.2, 10.877, 9.115], [2.991, 6.247, 1.618], [3.179, 1.936, 14.657], [11.653, 11.784, 10.732], [6.485, 11.952, 14.494], [5.874, 3.735, 3.129], [10.436, 2.269, 11.356], [13.209, 2.375, 10.378], [13.323, 8.388, 12.23], [1.403, 1.238, 3.34], [7.867, 8.145, 12.112], [10.088, 9.877, 7.081]], "Se": [[11.896, 14.463, 12.62], [1.184, 8.026, 2.704], [1.531, 14.815, 7.361], [7.396, 13.601, 1.577], [9.226, 0.379, 9.956], [7.125, 6.369, 13.919], [4.835, 0.012, 13.759], [12.241, 9.363, 5.637], [4.767, 10.277, 3.371], [0.699, 0.185, 11.263], [10.327, 6.425, 7.154], [12.28, 10.721, 13.001], [12.896, 0.59, 8.461], [12.975, 12.698, 0.908], [0.489, 0.159, 14.717], [7.907, 11.564, 5.089], [3.751, 6.013, 8.025], [5.942, 8.624, 6.724], [9.339, 4.254, 10.08], [4.076, 13.951, 4.472], [7.637, 11.993, 9.173], [1.655, 10.953, 5.554], [13.047, 4.625, 9.147], [6.744, 6.857, 10.132], [0.72, 6.546, 10.337], [1.37, 3.249, 8.826], [2.346, 9.534, 8.453], [4.581, 12.189, 6.835], [1.447, 9.652, 11.941], [0.948, 3.22, 1.682]], "Te": [[1.381, 12.293, 1.953], [11.379, 9.225, 9.497], [3.744, 8.241, 14.817], [5.083, 6.394, 3.526], [14.08, 7.227, 14.626], [0.124, 3.979, 13.004], [11.674, 9.433, 1.591], [8.515, 12.944, 12.765], [8.768, 7.752, 4.025], [4.984, 4.013, 0.309], [5.689, 10.11, 12.17], [3.67, 0.013, 2.14], [3.771, 5.343, 12.321], [10.485, 14.694, 3.284], [6.823, 4.474, 6.2], [2.961, 2.823, 5.108], [12.341, 5.675, 3.335], [3.646, 12.99, 10.25], [7.916, 2.114, 13.4], [10.659, 12.77, 7.192], [11.08, 4.838, 13.894], [13.697, 13.056, 4.939], [8.532, 3.832, 1.981], [5.301, 2.465, 9.789], [10.954, 6.796, 11.954], [12.094, 2.061, 0.724], [7.868, 9.731, 0.423], [14.905, 6.844, 6.609], [14.485, 11.963, 9.747], [13.92, 2.772, 5.509], [7.093, 0.236, 6.158], [10.519, 2.422, 6.673]]}}, "structure_as_vasp_had_left_it": {"cubic_cell_side_angstrom": 15.0, "positions_angstrom": {"Ge": [[9.456, 10.696, 2.407], [1.418, 5.578, 8.225], [11.338, 8.076, 3.748], [1.066, 2.094, 6.702], [0.5, 12.913, 12.068], [11.189, 12.22, 4.53], [13.748, 13.61, 13.784], [9.976, 14.727, 14.33], [5.785, 10.654, 5.493], [8.034, 12.956, 7.096], [10.829, 4.48, 8.331], [9.801, 12.986, 1.24], [3.097, 11.897, 3.829], [14.906, 14.537, 9.056], [14.461, 2.336, 14.871]], "Sb": [[13.185, 14.83, 2.411], [1.114, 9.144, 0.257], [2.582, 2.916, 11.819], [3.306, 8.139, 6.455], [7.922, 2.252, 8.052], [6.504, 1.101, 0.639], [9.369, 5.069, 5.076], [14.821, 10.706, 3.724], [9.231, 6.261, 0.618], [6.245, 4.605, 11.66], [6.961, 0.29, 11.523], [2.957, 7.942, 10.457], [14.987, 5.139, 4.223], [2.98, 11.65, 12.602], [5.185, 10.869, 9.108], [3.03, 6.295, 1.56], [3.165, 1.925, 14.539], [11.691, 11.726, 10.705], [6.457, 12.019, 14.627], [5.878, 3.777, 3.267], [10.535, 2.248, 11.379], [13.291, 2.417, 10.307], [13.361, 8.345, 12.236], [1.401, 1.244, 3.232], [7.822, 8.173, 12.191], [10.12, 9.835, 7.099]], "Se": [[11.837, 14.432, 12.623], [1.237, 7.984, 2.662], [1.543, 14.817, 7.316], [7.385, 13.587, 1.647], [9.251, 0.393, 9.962], [7.101, 6.433, 14.052], [4.928, 0.046, 13.756], [12.252, 9.331, 5.62], [4.823, 10.304, 3.346], [0.686, 0.209, 11.223], [10.153, 6.432, 7.212], [12.352, 10.701, 12.987], [12.91, 0.588, 8.391], [12.989, 12.671, 0.882], [0.452, 0.166, 14.692], [7.96, 11.547, 5.123], [3.753, 6.017, 7.999], [5.948, 8.63, 6.722], [9.33, 4.232, 10.183], [4.101, 13.993, 4.42], [7.646, 11.952, 9.215], [1.708, 10.969, 5.525], [13.02, 4.689, 9.109], [6.708, 6.807, 10.24], [0.698, 6.564, 10.262], [1.336, 3.249, 8.745], [2.343, 9.545, 8.433], [4.611, 12.213, 6.813], [1.446, 9.641, 11.937], [0.968, 3.238, 1.573]], "Te": [[1.402, 12.298, 1.924], [11.5, 9.158, 9.47], [3.831, 8.352, 14.838], [5.074, 6.447, 3.515], [14.139, 7.217, 14.652], [14.961, 3.937, 12.926], [11.677, 9.417, 1.577], [8.475, 12.944, 12.825], [8.754, 7.75, 4.024], [5.067, 3.881, 0.268], [5.692, 10.171, 12.164], [3.692, 0.019, 2.065], [3.605, 5.444, 12.475], [10.492, 14.667, 3.326], [6.796, 4.436, 6.158], [2.915, 2.849, 5.033], [12.309, 5.645, 3.322], [3.647, 13.008, 10.236], [8.07, 2.1, 13.44], [10.701, 12.735, 7.23], [11.09, 4.83, 13.927], [13.72, 13.025, 4.943], [8.511, 3.824, 2.017], [5.227, 2.567, 9.932], [10.944, 6.817, 12.006], [12.07, 2.056, 0.776], [7.849, 9.746, 0.45], [14.927, 6.836, 6.516], [14.506, 11.968, 9.7], [13.885, 2.74, 5.428], [7.124, 0.207, 6.222], [10.481, 2.438, 6.75]]}}, "notes_on_the_results": {"why_null": "Values of youngs_modulus_gpa, bulk_modulus_gpa, shear_modulus_gpa and electronic_dielectric_constant that aren't known to be sound are left out."}, "run_times": ["melt and quench on a learned NEP in LAMMPS, and an anneal on PET-MAD-S 1.6, 6 runs (97 to 103 atoms): 849 to 1,201 s each on 4 vCPUs (AMD EPYC, Intel Xeon).", "r²SCAN+rVV10 relaxation in our DFT code, 6 runs (97 to 103 atoms): 85 to 242 s each on 8 vCPUs (AMD EPYC, Intel Xeon).", "r²SCAN optical spectrum and HSE06 levels in our DFT code, 6 runs (97 to 103 atoms): 95 to 223 s each on 16 vCPUs (AMD EPYC, Intel Xeon)."]}